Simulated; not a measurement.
{"formula": "Co3B7O13Br", "space_group": "F222", "property": "surface energy and band edges", "of": {"face": "(1 1 1)", "terminations": ["B4O3Br, with 3 O at 0.35 Å, 3 O at 1.06 Å, 3 B at 1.21 Å and Co at 1.67 Å beneath it as cut", "3 O, with Co at 0.34 Å beneath it as cut"]}, "method": {"name": "r²SCAN+U (U = 2.3 eV on Co) on a slab", "program": "dft"}, "notes": ["The slab's two sides differ, so its energy and stress are their means, and any pair of numbers is in the order of the terminations.", "With a U, the d or f electrons at a face may have several states, and no other was sought.", "The slab is bare and stoichiometric. A learned potential (PET-OMat) chose its cut.", "The remaining notes are on the crystal's structure and ground state.", "In our tests on oxides, the gap in r²SCAN with a U missed measured ones by 0.5 eV on average, and was about as often too wide as too narrow.", "r²SCAN+U can choose the wrong magnetic order, or give one to a crystal that really has none.", "With a U, an order of the d orbitals can distort a crystal far more than it really does."], "caution": "Some of these results are doubtful; see the notes after them.", "values": {"mean_surface_energy_J_per_m2": null, "ionisation_energy_eV": null, "electron_affinity_eV": null}, "structure": {"cell": {"a": 12.067, "b": 12.085, "c": 12.095}, "sites": [["Co", "8e", 0.2411, 0, 0], ["Co", "8f", 0, 0.2646, 0], ["Co", "8g", 0, 0, 0.242], ["B", "8h", 0.25, 0.25, 0.0002], ["B", "8i", 0.25, 0.5004, 0.25], ["B", "8j", 0.0003, 0.25, 0.25], ["B", "16k", 0.17, 0.1693, 0.33], ["B", "16k", 0.1695, 0.1704, 0.8304], ["O", "4c", 0.25, 0.25, 0.25], ["O", "4d", 0.25, 0.25, 0.75], ["O", "16k", 0.0697, 0.1532, 0.7694], ["O", "16k", 0.0702, 0.2304, 0.3469], ["O", "16k", 0.1528, 0.0695, 0.269], ["O", "16k", 0.1525, 0.2311, 0.9304], ["O", "16k", 0.2304, 0.0702, 0.847], ["O", "16k", 0.2309, 0.1525, 0.4301], ["Br", "4a", 0, 0, 0], ["Br", "4b", 0, 0, 0.5]], "relaxed_in": "r²SCAN+U (U = 2.3 eV on Co)", "starting_structure": "a calculated one from the Materials Cloud three-dimensional crystals database, as copied in the data set Massive Atomic Diversity", "slab": {"atoms": 144, "thickness_A": 20.9, "surface_cell": {"a": 8.54, "b": 8.54, "gamma": 60.1}}}, "ground_state": {"method": "r²SCAN+U", "program": "dft", "energy_above_hull_meV_per_atom": 9, "magnetic_order": "antiferromagnetic"}, "notes_on_the_results": {"notes": ["As cut, the slab has an electric field inside, from a polar cut or from charge that passes between its sides, and it wasn't relaxed. Another termination of this face needn't have one. Such a field tilts a slab's levels, and makes its energy depend on its thickness. So its figures are unreliable, and none is given as a value.", "The cut breaks 6.3 B–O (1.46 to 1.68 Å), 4.7 Co–Br (2.84 to 3.12 Å) and 4.7 Co–O (2.04 to 2.06 Å) bonds per nm², for the two new faces together.", "The remaining notes are on the crystal's structure and ground state.", "The crystal's relaxation began in space group F-43c with 48 atoms in the primitive cell, and didn't keep that symmetry.", "The crystal lies 9 meV per atom above another structure of this formula, in space group Pca2_1."], "on_the_method": {"known_error": "None applies, since it gives no value."}}, "run_times": {"this_property": ["The learned potential PET-OMat, first guess at the structure, which DFT may not use (48 atoms): 19 s on 4 vCPUs (AMD EPYC).", "The learned potential PET-OMat, screening and relaxations of candidate slabs, 8 runs: from 7 s (at most 96 atoms) to 18 min (at most 200 atoms, 8 faces) on 16 vCPUs, summing to 51 min.", "r²SCAN+U relaxation in a fixed cell, 9 runs (spin-polarised): from 3.6 min (96 atoms, 4 k-points, cell with vacuum, 9 steps) to 27 min (240 atoms, 4 k-points, cell with vacuum, 11 steps) on 16 vCPUs, summing to 97 min.", "r²SCAN+U single point, 17 runs (spin-polarised): from 48 s (48 atoms, 36 k-points) to 47 min (144 atoms, 49 k-points, cell with vacuum) on 16 vCPUs, summing to 2.7 h.", "r²SCAN+U single point, 2 runs (144 atoms, 49 k-points, spin-polarised, cell with vacuum): 30 to 48 min each on 32 vCPUs.", "r²SCAN+U single point with band energies, 3 runs (spin-polarised): from 25 s (48 atoms, 16 k-points, bands at 1 k-point) to 25 min (240 atoms, 6 k-points, bands at 17 k-points, cell with vacuum) on 16 vCPUs, summing to 40 min.", "HSE06 single point with band energies (48 atoms, 16 k-points, bands at 2 k-points, spin-polarised): 3.4 min on 16 vCPUs (AMD EPYC).", "Together these used 136 vCPU-hours.", "These runs were for 6 cuts of its faces together."]}}